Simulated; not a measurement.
{"formula": "Sr3Fe2O6", "space_group": "I4/mmm", "property": "band gap and magnetic moments under pressure", "method": {"name": "r²SCAN+U (U = 2.5 eV on Fe), from cells of slightly less and more volume with the shape and atoms relaxed, at 0 K", "program": "dft", "known_error": "In our tests of r²SCAN on nine mostly stiff crystals without moments, the gap's dE/d ln V was on average 1.0 eV from the measured one and its dE/dP 7 meV per GPa, though a soft crystal's error per GPa can be many times that, and those tests say nothing of a magnet's slopes."}, "notes": ["The remaining notes are on the crystal's structure and ground state.", "In our tests on oxides, the gap in r²SCAN with a U missed measured ones by 0.5 eV on average, and was about as often too wide as too narrow.", "r²SCAN+U can choose the wrong magnetic order, or give one to a crystal that really has none."], "caution": "Some of these results are doubtful; see the notes after them.", "structure": {"cell": {"a": 3.899, "c": 20.017}, "sites": [["Sr", "2a", 0, 0, 0], ["Sr", "4e", 0, 0, 0.1805], ["Fe", "4e", 0, 0, 0.3977], ["O", "4e", 0, 0, 0.3033], ["O", "8g", 0, 0.5, 0.0843]], "relaxed_in": "r²SCAN+U (U = 2.5 eV on Fe)", "starting_structure": "a calculated one from the Materials Project"}, "values": {"gap_slope_with_pressure_meV_per_GPa": -6.6, "gap_slope_with_log_volume_eV": 0.8, "least_direct_gap_slope_with_log_volume_eV": -1.94, "log_moment_slope_with_log_volume": 0.14, "hydrostatic_bulk_modulus_GPa": 121}, "ground_state": {"method": "r²SCAN+U", "program": "dft", "energy_above_hull_meV_per_atom": 0, "band_gap_eV": 2.31, "magnetic_order": "antiferromagnetic"}, "notes_on_the_results": {"notes": ["With 2% less and more volume (steps of 0.02 in ln V), and the shape and atoms relaxed, in the same magnetic order, the pressure changes by +2.54 and −2.32 GPa, which is a bulk modulus of 121 GPa. Each 1% of volume changes a by 0.31% and c by 0.39%.", "The r²SCAN+U gap changes by −18 meV when squeezed and by +14 meV when stretched, so dE/d ln V is 0.80 eV and dE/dP is −6.6 meV per GPa.", "The least direct gap changes by +40 meV when squeezed and by −38 meV when stretched, so its dE/d ln V is −1.94 eV and its dE/dP is 16.0 meV per GPa.", "The integral of the spin density's size, which is 0.82 μB per atom, changes by −0.28% when squeezed and by +0.27% when stretched, so d ln m/d ln V is 0.14.", "A slope of under 1 eV in the volume is within the method's error, so even its sign is unsure.", "The remaining notes are on the crystal's structure and ground state.", "Learned potentials relaxed some other structures of this formula and put them higher, and DFT didn't calculate them, so one may still be lower."]}, "run_times": {"this_property": ["r²SCAN+U relaxation in a fixed cell, 6 runs (22 atoms, 128 k-points, spin-polarised): from 14 s (2 steps) to 2.1 min (4 steps) on 16 vCPUs (AMD EPYC), summing to 3.9 min.", "r²SCAN+U single point with band energies, 3 runs (22 atoms, 128 k-points, bands at 28 k-points, spin-polarised): 20 to 21 s each on 16 vCPUs (AMD EPYC), summing to 62 s.", "Together these used 78 vCPU-minutes."]}}